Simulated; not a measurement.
{"formula": "MgSc2HfO6", "space_group": "R3", "property": "spin–orbit splittings at the band edges", "method": {"name": "r²SCAN with spin–orbit coupling", "program": "dft", "known_error": "In our tests on 11 semiconductors with no atom heavier than tellurium, r²SCAN's split-off energies were typically 5% under the measured ones (in Carrier and Wei, arXiv:cond-mat/0403409), while its gaps are usually too narrow, and its spin splittings have had only one test against measurement (Sakano et al., arXiv:1205.3005)."}, "notes": ["The bands, and so the gap, were made self-consistent with spin–orbit coupling, with no atom moved.", "Coordinates of k are in the reciprocal axes of the conventional cell.", "The remaining notes are on the crystal's structure and ground state.", "The gap in r²SCAN is typically 20 to 30% too narrow, by our tests."], "structure": {"cell": {"a": 5.311, "c": 14.216}, "sites": [["Mg", "3a", 0, 0, 0], ["Sc", "3a", 0, 0, 0.2129], ["Sc", "3a", 0, 0, 0.7102], ["Hf", "3a", 0, 0, 0.5005], ["O", "9b", 0.0061, 0.3057, 0.1057], ["O", "9b", 0.0371, 0.6669, 0.2709]], "relaxed_in": "r²SCAN", "starting_structure": "a calculated one from the Alexandria database"}, "values": {"r²SCAN_gap_without_the_coupling_eV": 5.13, "r²SCAN_gap_with_the_coupling_eV": 5.09, "valence_top_at": "near k = (0, 0, 0.25)", "conduction_bottom_at": "near k = (0.19, 0.34, 0.33)", "valence_spin_splitting_meV": 27, "conduction_spin_splitting_meV": 29}, "ground_state": {"method": "r²SCAN", "program": "dft", "energy_above_hull_meV_per_atom": 49, "magnetic_order": "none"}, "notes_on_the_results": {"notes": ["Without the coupling, neither edge is a threefold level that lies clear of the other bands, so no split-off energy is given.", "Spins at the valence edge: the band's two branches lie 27 meV apart. The edge lies 0.110 Å⁻¹ from Γ, where time reversal makes them meet, and 5.1 meV higher than the band there. At Γ the level is fourfold, or nearly, so no one linear coefficient describes it. In the directions that were tried, a step of 0.004 Å⁻¹ parts the two levels nearest the gap as an α of up to 0.07 eV Å would, which doesn't count.", "Spins at the conduction edge: the band's two branches lie 29 meV apart. The edge is a valley away from the k-points at which time reversal makes them meet, so it has no linear coefficient. Of such points the band comes nearest to the edge at the zone-boundary point k = (0, 0.5, 1), 78 meV higher, near which its branches part by 2αk, with α of 0.10 eV Å roughly along [3 −1 −1], 0.05 roughly along [3 2 1], and next to nothing at right angles to both."]}, "run_times": {"this_property": ["r²SCAN+SOC single point with band energies (10 atoms, 98 k-points, with a search for the band edges over many further k-points): 18 s on 16 vCPUs (AMD EPYC)."]}}